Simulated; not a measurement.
{"formula": "BaRhPtSn2", "space_group": "P4/nmm", "property": "relaxed structure and formation energy", "method": {"name": "r²SCAN", "program": "our DFT code", "known_error": "On alloys and other crystals with few anions or none in our tests, it missed measured formation enthalpies by 0.05 eV per atom and volumes by 1.5% on average. Its competing phases and elements may have used any of our builds. Put on one zero, their energies agreed within 0.13 meV per atom in nine of ten, but about one magnetic run in fifty ended in another state."}, "notes": ["A learned potential took the relaxation's first steps, and DFT finished it. No distortion of lower symmetry was looked for, except any that an order of spins or orbitals brings, so the crystal may be unstable against one.", "The values with spin–orbit coupling rest on a further run, with no atom moved and the spins started along c. All the others leave it out. In our tests on six compounds, our DFT code and VASP differed by 0.01 eV per atom on average in the coupling's effect on the formation energy.", "The hull is built from a list of measured and predicted phases of these elements, in the same method. Most of those were relaxed by a learned potential and then loosely by DFT, which in a few left the potential's cell as it was.", "In our tests the cohesive energies of 22 transition metals missed by 0.4 eV per atom on average, and a compound carries its elements' errors in proportion.", "The states at the Fermi level are averaged over about 0.1 eV.", "A label such as Sn1 counts that element's sites, in the structure's order.", "The formation energy is relative to bcc Ba, fcc Rh, fcc Pt and grey Sn.", "Our list of phases has no other structure of this formula, so none was compared.", "r²SCAN puts grey tin, the reference for Sn, about 0.1 eV per atom too far below white tin, the metal (against the real difference in Mehl et al., arXiv:2010.07168). So a metal's formation energy can be about 0.1 eV too high for each Sn atom, as our fit to measured intermetallics also finds, with a wide scatter. That changes its energy above the hull only where elemental Sn is a competing phase."], "caution": "Some of these results are doubtful; see the notes after them.", "structure": {"origin_choice": 2, "cell": {"a": 4.674, "c": 10.864}, "sites": [["Ba", "2c", 0.25, 0.25, 0.2457], ["Rh", "2a", 0.75, 0.25, 0], ["Pt", "2c", 0.25, 0.25, 0.629], ["Sn", "2b", 0.75, 0.25, 0.5], ["Sn", "2c", 0.25, 0.25, 0.8825]], "relaxed_in": "r²SCAN", "before_relaxation": {"source": "a guess, made by putting other elements into another crystal's structure, and relaxing or resizing it with learned potentials", "space_group": "P4/nmm", "origin_choice": 2, "cell": {"a": 4.674, "c": 10.892}, "sites": [["Ba", "2c", 0.25, 0.25, 0.2438], ["Rh", "2a", 0.75, 0.25, 0], ["Pt", "2c", 0.25, 0.25, 0.6286], ["Sn", "2b", 0.75, 0.25, 0.5], ["Sn", "2c", 0.25, 0.25, 0.8816]]}}, "values": {"formation_energy_eV_per_atom": -0.777, "energy_above_hull_meV_per_atom": 0, "cohesive_energy_eV_per_atom": 4.71, "band_gap_eV": 0.0, "states_at_fermi_level_per_eV_per_atom": 0.62, "unenhanced_sommerfeld_coefficient_mJ_per_K2_per_mol_of_atoms": 1.45, "density_g_per_cm3": 9.41, "volume_Å3_per_atom": 23.73, "magnetic_order": "ferromagnetic", "kind_of_order_is_decided_in_this_method": false, "net_moment_μB_per_formula_unit": 0.11, "formation_energy_with_spin_orbit_eV_per_atom": -0.763, "band_gap_with_spin_orbit_eV": 0.0, "dimensions_of_bonding": 3, "is_polar": false, "nearest_neighbours_Å": {"Rh–Sn": 2.66, "Pt–Sn": 2.73, "Ba–Rh": 3.55}, "neighbours": {"Ba": "4 Rh at 3.55 Å, 4 Pt at 3.57 Å and 8 Sn (4 at 3.59 and 4 at 3.62 Å) [1 more Sn at 3.95 Å]", "Rh": "4 Sn at 2.66 Å, 4 Rh at 3.31 Å and 4 Ba at 3.55 Å", "Pt": "5 Sn (4 at 2.73 and 1 at 2.75 Å) and 4 Ba at 3.57 Å", "Sn1": "4 Pt at 2.73 Å, 4 Sn at 3.31 Å and 4 Ba at 3.62 Å [distorted cuboctahedron]", "Sn2": "4 Rh at 2.66 Å, 1 Pt at 2.75 Å and 4 Ba at 3.59 Å [1 more Ba at 3.95 Å]"}, "lowest_mixture_of_other_formulas": [{"formula": "BaPtSn", "space_group": "P2_13", "share_of_atoms": 0.6, "formation_energy_eV_per_atom": -0.963, "structure_is_by_analogy": true}, {"formula": "RhSn", "space_group": "Pnma", "share_of_atoms": 0.4, "formation_energy_eV_per_atom": -0.488, "structure_is_by_analogy": true}], "energy_above_that_mixture_meV_per_atom": -4}, "notes_on_the_results": {"notes": ["The RhSn in the mixture lies 27 meV per atom below a measured form, which is in space group P2_13 (COD 1538742).", "The relaxed crystal is itself among the listed phases, one built by analogy with a form of SrRhPtSn₂.", "The magnetic order is undecided, since the lowest states are too close to rank with confidence. DFT often gives a metal weak moments that the real one lacks, so this one's may not be real.", "Its states at the Fermi level have no value with spin–orbit coupling, since the ground state and the further runs with it and without it don't all have the same net moment, which may or may not be the coupling's doing."]}, "run_times": {"relaxation_and_ground_state": ["The learned potential PET-MAD, first guess at the structure, which DFT may not use (10 atoms): 11 s on 4 vCPUs (Intel Xeon).", "Our DFT code, r²SCAN single point, 7 runs: from 9 s (10 atoms, 128 k-points, light settings) to 36 s (10 atoms, 128 k-points, spin-polarised, light settings) on 4 vCPUs (AMD EPYC), summing to 2.5 min.", "Our DFT code, r²SCAN single point, 3 runs (spin-polarised): from 19 s (10 atoms, 384 k-points) to 30 s (20 atoms, 64 k-points, light settings) on 16 vCPUs (AMD EPYC), summing to 78 s.", "Our DFT code, r²SCAN relaxation, 2 runs (10 atoms): 17 s (384 k-points, 6 steps) and 19 s (192 k-points, spin-polarised, 5 steps) on 16 vCPUs (AMD EPYC).", "Our DFT code, r²SCAN single point with band energies (10 atoms, 384 k-points, bands at 111 k-points, spin-polarised): 32 s on 16 vCPUs (AMD EPYC).", "Our DFT code, r²SCAN single point with density of states (10 atoms, 72 k-points, 576-point k-mesh for the density of states, spin-polarised): 15 s on 16 vCPUs (AMD EPYC).", "Our DFT code, r²SCAN+SOC single point with density of states (10 atoms, 72 k-points, 576-point k-mesh for the density of states): 42 s on 16 vCPUs (AMD EPYC).", "Together these used 65 vCPU-minutes."]}}